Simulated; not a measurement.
{"material": "amorphous Si₆₉Ca₃₁ oxide", "nominal_atomic_percent": {"Ca": 11.52, "O": 62.83, "Si": 25.65}, "how_its_cells_were_made": "The learned potential PET-MAD-S 1.6 cooled 6 melts of about 101 atoms (starting temperature 3900 to 4500 K) at 86 to 98 K/ps, with its pressure corrected to DFT's, to 45% of their starting temperature, and then to 300 K in a few ps. VASP, in r²SCAN+rVV10 without spin, then relaxed each glass's atoms and volume at 0 K. Springs kept the hot anions from pairing. So fast a quench leaves more disorder than a real glass has, and the composition may really crystallise or unmix.", "cell": "Number 1 of 6. One cell's values scatter about the glass's.", "atoms_in_the_cell": {"Ca": 12, "O": 64, "Si": 26}, "structure": {"method": "A learned potential's quench, last relaxed in r²SCAN+rVV10 by our DFT code.", "cubic_cell_side_angstrom": 11.341, "positions_angstrom": {"Ca": [[2.09, 9.58, 9.06], [2.7, 4.26, 5.64], [10.63, 5.31, 11.03], [2.49, 6.05, 8.75], [0.63, 5.55, 2.98], [1.28, 10.95, 1.49], [4.51, 5.5, 2.58], [9.17, 0.42, 1.73], [9.89, 3.6, 5.27], [5.24, 6.68, 10.93], [9.36, 8.17, 1.76], [8.03, 6.38, 8.0]], "O": [[11.33, 4.0, 1.49], [6.26, 5.35, 1.18], [8.03, 6.74, 5.33], [6.86, 10.94, 6.09], [1.4, 6.7, 10.69], [11.02, 1.25, 1.1], [3.91, 3.57, 1.06], [1.6, 9.38, 4.97], [9.87, 11.12, 9.54], [10.57, 10.15, 5.65], [2.54, 6.79, 3.02], [8.81, 4.29, 7.28], [2.11, 0.08, 10.71], [0.05, 2.23, 6.75], [1.35, 2.73, 11.02], [3.35, 3.82, 3.51], [1.42, 10.67, 7.29], [6.41, 2.71, 3.05], [5.8, 7.28, 7.06], [6.26, 0.06, 3.54], [0.83, 3.27, 4.62], [2.08, 8.7, 1.1], [1.59, 1.78, 8.72], [6.63, 7.6, 9.4], [8.56, 10.53, 4.01], [8.4, 3.81, 9.96], [3.99, 7.82, 9.11], [8.99, 2.25, 3.59], [5.37, 9.66, 7.97], [8.04, 1.27, 10.67], [5.51, 6.53, 4.59], [3.97, 8.43, 5.59], [4.85, 0.73, 7.38], [9.94, 7.44, 6.8], [0.92, 7.77, 8.18], [0.19, 9.2, 10.88], [6.61, 8.9, 4.5], [1.57, 4.24, 7.65], [3.6, 5.97, 6.5], [7.41, 7.15, 2.77], [4.19, 4.84, 10.1], [9.8, 8.2, 4.16], [11.27, 7.16, 1.39], [9.07, 9.76, 0.24], [4.22, 1.41, 2.62], [10.71, 10.18, 2.77], [5.07, 1.87, 5.1], [10.12, 6.17, 9.02], [3.44, 9.37, 3.14], [0.9, 0.51, 4.87], [4.46, 7.53, 1.47], [3.73, 10.97, 5.21], [3.74, 2.14, 10.19], [2.69, 1.95, 6.08], [9.8, 8.66, 9.04], [8.19, 2.9, 1.15], [10.77, 3.42, 9.01], [8.84, 1.86, 8.23], [1.85, 2.05, 2.08], [7.23, 11.24, 8.64], [6.03, 3.02, 10.87], [10.49, 5.73, 4.74], [8.82, 6.16, 0.83], [8.09, 4.71, 3.03]], "Si": [[10.71, 7.48, 8.3], [0.81, 10.5, 5.87], [0.9, 7.85, 0.31], [4.02, 1.01, 6.01], [3.15, 8.04, 2.2], [5.43, 8.11, 8.46], [3.19, 9.52, 4.73], [10.04, 9.83, 4.17], [6.1, 11.01, 7.53], [9.68, 6.98, 5.27], [0.58, 2.56, 1.12], [1.1, 1.96, 5.5], [7.59, 2.81, 10.99], [8.53, 0.64, 9.24], [2.2, 1.59, 10.2], [10.01, 9.67, 10.29], [6.92, 7.33, 4.3], [7.96, 3.12, 2.76], [7.65, 5.77, 1.82], [4.44, 3.45, 10.82], [4.63, 7.01, 5.94], [7.05, 10.45, 4.58], [0.72, 2.97, 8.09], [5.51, 1.5, 3.59], [9.2, 3.41, 8.55], [3.3, 2.74, 2.34]]}}, "density": {"method": "The volume that VASP's r²SCAN+rVV10 gave after the learned potential's quench.", "known_error": "It was 4% from the measured density (root mean square) in 45 oxide glasses and dense films.", "g_per_cm3": 2.54}, "thermal_conductivity": {"method": "Calculated by the harmonic theory of Allen and Feldman, in r²SCAN+rVV10 without spin, by our plane-wave PAW DFT code. That relaxed the cell's atoms again at its volume, to 0.003 eV/Å, and found its force constants by perturbation theory, at 500 eV and Γ. They were interpolated to 4×4×4 wavevectors, with the long-ranged forces of the Born charges. A mode's diffusivity sums its couplings to the others by the heat flux, and we gave that sum's delta function a Gaussian's standard deviation of 1.3 meV, which is four spacings of the lower half of the modes. The modes have Bose–Einstein statistics, and the structure is frozen at every temperature. Anharmonicity, the long free paths of sound waves, any electrons' heat and a film's interfaces are left out.", "known_error": "It usually reads low, and it failed its check on films. For about 55 bulk oxide glasses at room temperature, it gave a median 0.8 of the measured value, and 0.65 to 1.1 for eight in ten. About a quarter of those were measured as diffusivities, which we multiplied by our own heat capacities. For 19 oxide and nitride films the median was 0.8 too, but that range was 0.5 to 1.6, and it predicted the changes between one laboratory's films no better than assuming none. In–Zn and In–Ga–Zn oxides read 0.45 to 0.75, and no oxide of Hf or Zr could be checked. Other temperatures are nearly unchecked, and the cold values can be much lower still, as Si₃N₄'s was at 100 K.", "at_300_k_w_per_m_k": 0.797, "along_x_y_and_z_at_300_k_w_per_m_k": [0.807, 0.787, 0.797], "by_temperature_w_per_m_k": {"100 K": 0.427, "150 K": 0.577, "200 K": 0.676, "250 K": 0.746, "300 K": 0.797, "400 K": 0.867, "500 K": 0.91, "600 K": 0.939}}, "dielectric_response": {"method": "Perturbation theory in r²SCAN+rVV10 by our DFT code, on a shifted 2×2×2 mesh, with the ions' part from the harmonic modes at Γ. One soft mode can dominate that part in a cell.", "known_error": "These weren't themselves checked against measurements. In 356 oxide cells both constants were a median 2% above those of a method in VASP, whose static constant erred by about 25% against measured oxides. That one was 1.6 to 1.8 times too high for five of nine films with much La or Zr, and only 0.4 to 0.6 of the four highest measured constants, those of Nb₂O₅, SrTa₂O₆, LaLuO₃ and a bismuth borate.", "electronic_dielectric_constant": 2.44, "static_dielectric_constant": 6.28, "mean_born_charges_e": {"Ca": 2.31, "O": -1.71, "Si": 3.13}}, "run_times": ["r²SCAN+rVV10 relaxation, perturbation theory with a field and Allen–Feldman sums in our DFT code (102 atoms): 496 s on 16 vCPUs (AMD EPYC)."]}